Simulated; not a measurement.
{"formula": "CaPd2Al", "space_group": "R-3m", "property": "plasma frequency and Fermi velocity", "method": {"name": "r²SCAN", "program": "The DFT code and BoltzTraP2 26.3.1", "known_error": "In our tests on 28 metals, its plasma frequencies missed the measured ones by 13% in the median and were mostly too high, most of all in the magnets Fe and FeSn, at 1.7 and 2.6 times the measured."}, "notes": ["BoltzTraP2 interpolated the bands from 638 irreducible k-points. The sums over the Fermi surface are at 300 K, without spin–orbit coupling. The plasma frequency is Drude's, unscreened. All electrons are taken to have one mean free path λ, which isn't calculated. Correlations that make electrons heavier are left out."], "values": {"plasma_frequency_eV": 6.59, "rms_fermi_velocity_1e5_m_per_s": 9.06, "resistivity_times_mean_free_path_1e-16_ohm_m2": 10.5, "lowest_plasma_frequency_eV": 5.0, "highest_plasma_frequency_eV": 7.25, "resistivity_times_mean_free_path_along_best_axis_1e-16_ohm_m2": 8.8, "resistivity_times_mean_free_path_along_worst_axis_1e-16_ohm_m2": 17.5}, "structure": {"cell": {"a": 4.344, "c": 14.629}, "sites": [["Ca", "3a", 0, 0, 0], ["Pd", "6c", 0, 0, 0.2051], ["Al", "3b", 0, 0, 0.5]], "relaxed_in": "r²SCAN", "starting_structure": "a calculated one from the Alexandria database"}, "ground_state": {"method": "r²SCAN", "program": "dft", "energy_above_hull_meV_per_atom": 76, "magnetic_order": "none"}, "notes_on_the_results": {"notes": ["The plasma frequency is 7.25 eV in the ab plane and 5.00 along c, with a root mean square of 6.59. On their own k-mesh, these sums have 0.40 states per eV and atom at the Fermi level.", "The resistivity times λ is 8.80 × 10⁻¹⁶ Ω m² in the ab plane and 17.5 along c, with a harmonic mean of 10.5."]}, "run_times": {"this_property": ["r²SCAN single point with band energies, 5 runs (4 atoms, 675 k-points): from 16 s (bands at 146 k-points) to 26 s (bands at 638 k-points) on 4 vCPUs (Intel Xeon), summing to 1.8 min.", "BoltzTraP2, band interpolation and Boltzmann transport, 3 runs (4 atoms, 3 bands): from 8 s (146 irreducible k-points) to 10 s (280 irreducible k-points) on 4 vCPUs (AMD EPYC), summing to 26 s.", "Together these used 8.8 vCPU-minutes."]}}